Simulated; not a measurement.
{"formula": "CuBr", "space_group": "F-43m", "property": "the electronic and static permittivities, Born charges and optical vibrations at Γ", "method": {"name": "the dielectric response, starting from the crystal as relaxed in HSEsol", "program": "our DFT code", "run_in": "HSEsol", "as_run": ["Our DFT code calculated the response to a field and the vibrations at Γ by perturbation theory in HSEsol, for the relaxed crystal."], "by_quantity": ["birefringence: HSEsol, of the electrons alone, at long wavelengths; in size", "refractive index: HSEsol, of the electrons alone, at long wavelengths"], "in_general": "Perturbation theory gives the electronic permittivity and, except in most magnets, the Born charges. Where it can't take the ground state's functional, another stands in. Harmonic vibrations give the ions' part. Against measurements, r²SCAN's electronic permittivity was typically 5% off (HSE06's 2%), at worst 31% high or 66% low, and the top frequency 3%. Across 120 crystals, r²SCAN's static permittivity was typically 4% off below 20, and 21% above. Our DFT code gives the electrons' response and force constants. A repeat uses VASP. Our own scripts take slopes where runs give only forces or Berry phases, impose symmetry and sum rules, find the modes, and apply Gonze and Lee's formulas."}, "notes": ["Our DFT code calculated the response to a field and the vibrations at Γ by perturbation theory in HSEsol, for the relaxed crystal."], "values": {"electronic_permittivity": 4.38, "static_permittivity": 6.2, "refractive_index": 2.093, "birefringence": 0, "lowest_optical_vibration_at_Γ_in_cm⁻¹": 143, "highest_vibration_at_Γ_without_the_longitudinal_shift_in_cm⁻¹": 143, "highest_vibration_at_Γ_with_the_longitudinal_shift_in_cm⁻¹": 170}, "structure": {"cell": {"a": 5.629}, "sites": [["Cu", "4a", 0, 0, 0], ["Br", "4c", 0.25, 0.25, 0.25]], "relaxed_in": "HSEsol", "starting_structure": "a measured one from the Crystallography Open Database"}, "notes_on_the_results": {"notes": ["Electronic permittivity ε∞, with the ions held: 4.38. Well below the gap and above the vibrations, the mean gives a refractive index of 2.093.", "Born charges in e, as means over directions: Cu +1.09, Br −1.09.", "Static permittivity, with the ions free and the cell held: 6.18. The ions' part comes from the vibration at 143 cm⁻¹, whose kinetic energy is 56% Cu and 44% Br.", "Optical vibrations at Γ, without the longitudinal shift, in cm⁻¹: 143* (×3). Those marked * are infrared-active. With the field that a long polar wave brings, the highest frequency in any direction is 170 cm⁻¹."]}, "run_times": {"this_calculation": ["Our DFT code, HSEsol DFPT Γ-point phonons with their ground state (2 atoms, 8×8×8 k-mesh): 56 s on 16 vCPUs (Intel Xeon).", "Our DFT code, HSEsol single point (2 atoms, 6×6×6 k-mesh): 5 s on 16 vCPUs (Intel Xeon).", "Our DFT code, HSEsol DFPT permittivity and Born charges with their ground state (2 atoms, 6×6×6 k-mesh, 6×6×6 k-mesh for the field's response in a reduced basis, 3×3×3 k-mesh for the exact exchange in that response): 2.4 min on 16 vCPUs (Intel Xeon).", "Together these used 55 vCPU-minutes."]}}